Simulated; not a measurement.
{"formula": "CdGeP2", "space_group": "I-42d", "property": "the electronic permittivity and Born charges in a chosen functional, on the same structure", "method": {"name": "the electrons' response, starting from the crystal as relaxed in r²SCAN", "program": "our DFT code", "settings": {"functional": "hse06"}, "run_in": "HSE06", "as_run": ["Our DFT code calculated the response to a field by perturbation theory in HSE06, on the structure from r²SCAN."], "by_quantity": ["birefringence: HSE06, on the structure from r²SCAN, of the electrons alone, at long wavelengths; in size", "electronic permittivity: HSE06, on the structure from r²SCAN", "refractive index: HSE06, on the structure from r²SCAN, of the electrons alone, at long wavelengths"], "in_general": "Perturbation theory in the chosen functional, with no U, gives the electrons' response to a uniform field, with local fields and exchange and correlation. The structure and magnetic order stay the ground state's, so a difference between functionals is the electrons' alone. Against about 20 crystals' measurements, the mean permittivity in PBEsol was typically 10% high, in r²SCAN 4% high and in HSE06 2% off, more at narrow gaps. Our DFT code, or in a repeat VASP, gives the permittivity and the Born charges, and our own scripts impose the crystal's symmetry and the charges' sum rule, and take square roots for the indices."}, "notes": ["Our DFT code calculated the response to a field by perturbation theory in HSE06, on the structure from r²SCAN."], "values": {"electronic_permittivity_in_HSE06": 9.86, "refractive_index_in_HSE06": 3.139, "birefringence_in_HSE06": 0.013}, "structure": {"cell": {"a": 5.76, "c": 10.828}, "sites": [["Cd", "4a", 0, 0, 0], ["Ge", "4b", 0, 0, 0.5], ["P", "8d", 0.2834, 0.25, 0.125]], "relaxed_in": "r²SCAN", "starting_structure": "a measured one from the Crystallography Open Database"}, "notes_on_the_results": {"notes": ["Electronic permittivity ε∞, with the ions held: 9.83 in the plane of a and b and 9.91 along c, with a mean of 9.86. Well below the gap and above the vibrations, the mean gives a refractive index of 3.139, and the birefringence is 0.013, with the higher index for a field along c.", "Born charges in e, as means over directions: Cd +2.02 (principal values +1.71, +2.17 and +2.17), Ge +2.27, P −2.14."]}, "run_times": {"this_calculation": ["Our DFT code, HSE06 single point (8 atoms, 75 k-points): 24 s on 16 vCPUs (Intel Xeon).", "Our DFT code, HSE06 DFPT permittivity and Born charges with their ground state (8 atoms, 75 k-points, 1,600-point non-uniform k-mesh for the field's response in a reduced basis, 2×2×2 k-mesh for the exact exchange in that response): 19 min on 32 vCPUs (AMD EPYC).", "Together these used 10 vCPU-hours."]}}